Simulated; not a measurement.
{"material": "amorphous SiO₂/largely crystalline HfO₂ with an oxide layer of 50% Tb and 50% W", "family": "dipole layers between amorphous silica and largely crystalline hafnia", "design": {"dopant": "W", "codopant": "Tb", "share": 50}, "added_cations_1e14_per_cm2": {"Tb": 3.63, "W": 3.63}, "method": "Learned potentials made this structure. NEP89 quenched the two films, and PET-MAD relaxed them, and then, with every mass set to 25 u, melted the middle of the stack at 5000 K, held it at 3200 K for 4.5 ps, cooled it to 1400 K in 9 ps and then to 100 K, and relaxed it. r²SCAN in our DFT code at 500 eV (PAW, Γ point, dipole correction) then relaxed it for up to 12 steps, towards 0.12 eV/Å. Atoms tagged 0 stayed where the potentials put them, and those tagged 2 moved as one body. The undoped stacks' and crystalline oxides' values were calculated beforehand in our DFT code, with the same PAW files. A threshold shift is the vacuum step of a blank, which is the same stack with a layer of HfO₂, less this stack's. The learned potential is poor for open 4f shells, so it melted Y in place of Tb, and only the DFT relaxation tells the two apart. There Tb is trivalent, with its 4f electrons held in the core, so their levels are left out of the gap.", "check_against_measurements": "This method missed its check: for six elements, differences between mean shifts were 0.32 V off, where 0.25 was allowed and predicting no change gives 0.44. That supports a large change's direction, and not its size. The other quantities are unchecked. No measured shift was compared for Tb. No measured shift was compared for W.", "limits": "There is no silicon channel, gate metal or fixed charge, and the layer was put at the interface by hand. The potentials have no explicit long-range electrostatics. PET-MAD's energies favour large dipoles more than r²SCAN's do, so it probably exaggerates differences between layers. The slab's free faces can set its gap. The melt's height is fixed by an assumed volume for each oxide, which the added thickness mostly repeats.", "note": "This is one small glass. Its step scatters from glass to glass by 0.6 to 1.2 V, depending on the layer, so only the mean of many is a prediction. A state's shares are as our DFT code divides it among the atoms, and another division would give other shares.", "caution": "Some of these results are doubtful; see the notes after them.", "zero_of_the_shifts": "The blank only adds HfO₂ to HfO₂, which should shift nothing, yet its vacuum step lies 0.26 ± 0.05 V from that of the stack with no layer, for an unknown cause. So the zero of these shifts is unsure by about that much, and those from the blank were mostly more negative than the measured ones. This layer's mean shift is negative from the blank and positive from the stack with no layer, so the calculation doesn't show which way it moves a threshold.", "threshold_shift_of_all_cells_V": {"mean": -0.208, "standard_error": 0.063, "cells": 125, "mean_from_the_stack_with_no_layer": 0.048}, "r2SCAN": {"vacuum_step_hafnia_less_silica_eV": -1.383, "slab_gap_eV": 3.283, "highest_filled_state_shares": {"Si": 0.03, "O": 0.95, "Hf": 0.01, "W": 0.0, "Tb": 0.01}, "lowest_empty_state_shares": {"Si": 0.0, "O": 0.39, "Hf": 0.05, "W": 0.54, "Tb": 0.02}, "threshold_shift_V": -0.157, "largest_force_left_eV_per_angstrom": 0.043, "dopants": {"Tb": {"effective_coordination_number": 4.97, "oxygen_bond_angstrom": 2.257, "share_of_its_oxygens_on_Si": 0.35, "share_of_its_oxygens_on_Hf": 0.6}, "W": {"effective_coordination_number": 4.62, "oxygen_bond_angstrom": 1.84, "share_of_its_oxygens_on_Si": 0.16, "share_of_its_oxygens_on_Hf": 0.68}}, "Si_O_Si_bridges": 44, "oxygens_on_one_Si": 9, "O_O_bonds": 0}, "structure_from_the_learned_potentials": {"cell_angstrom": [10.5, 10.5, 30.0], "elements": "Si O Si O O O O Si Si Si O Si Si O O O O O Si O O O Si Si O O Si O O Si Si O Si O O O O O Si O O Si O O O O O Si Si O O O O Si Si O O O O O O Si Si O O O O Si O Si O O O Hf Hf O Hf Hf O Hf Hf O O O O O O O O O Hf Hf Hf O O O O O O O Hf Hf Hf Hf O O O O Hf O O O Hf O O Hf O O O O O Hf O O O O O Hf O O O O Hf O Hf Hf Hf Hf O O O O O Hf O W Tb O W O O O O O O O O W W Tb O O O O O O Tb Tb O O", "tags": "11111001000011011001110101010110000100111000010100101100000111001011101122211121121121111122211112121112121211111212221211212212111211111211122111111111111111111111111111", "positions_angstrom": [[5.37, 7.146, 11.238], [1.817, 9.565, 19.074], [1.729, 4.127, 10.516], [6.169, 4.17, 14.386], [7.376, 0.823, 9.782], [4.228, 0.771, 5.961], [3.615, 0.023, 8.316], [10.341, 6.327, 10.104], [8.544, 1.323, 6.077], [1.654, 8.799, 6.581], [7.317, 7.693, 6.058], [6.32, 3.353, 6.113], [9.282, 6.594, 14.275], [7.601, 4.083, 9.394], [10.498, 6.438, 8.502], [4.475, 6.876, 12.65], [8.766, 6.341, 10.413], [3.289, 8.769, 6.412], [4.272, 9.977, 6.931], [2.955, 0.529, 12.113], [0.274, 1.17, 12.008], [0.108, 6.84, 13.304], [1.027, 1.058, 5.792], [6.163, 3.336, 9.087], [3.034, 5.487, 7.978], [5.781, 2.533, 10.431], [7.544, 6.204, 6.701], [0.694, 7.505, 10.784], [8.376, 9.32, 7.941], [6.926, 1.504, 11.246], [7.458, 5.664, 9.755], [3.107, 3.1, 7.087], [0.102, 6.146, 6.922], [7.594, 2.522, 5.528], [7.888, 10.376, 5.661], [6.24, 8.432, 11.444], [9.104, 5.886, 6.394], [1.35, 9.315, 8.123], [1.772, 1.364, 11.451], [9.728, 10.373, 9.927], [0.412, 4.975, 10.822], [2.081, 4.222, 7.622], [1.308, 1.248, 7.398], [0.946, 4.78, 6.615], [2.177, 1.953, 5.014], [2.058, 2.969, 11.604], [8.712, 1.345, 7.721], [4.39, 0.69, 12.838], [7.343, 9.203, 6.661], [6.665, 4.953, 6.12], [8.209, 0.309, 12.067], [1.139, 9.95, 5.534], [5.774, 0.588, 11.986], [3.946, 5.593, 9.319], [8.544, 0.18, 8.845], [5.803, 9.532, 7.053], [6.145, 2.661, 7.592], [0.892, 7.412, 6.273], [7.179, 6.339, 8.28], [9.887, 6.798, 15.811], [1.512, 3.61, 9.009], [9.709, 0.026, 11.554], [2.012, 0.276, 8.509], [4.918, 3.121, 5.276], [3.116, 4.99, 10.628], [10.025, 1.533, 5.432], [1.755, 0.919, 9.922], [0.706, 7.983, 12.339], [5.111, 4.563, 8.97], [3.613, 2.255, 5.787], [4.411, 7.045, 9.879], [10.166, 9.22, 12.371], [1.961, 9.477, 23.137], [8.967, 7.805, 24.267], [0.228, 5.369, 22.659], [9.114, 9.432, 19.039], [8.956, 2.44, 22.029], [5.237, 4.438, 16.232], [8.976, 4.379, 23.164], [3.812, 4.553, 19.423], [5.502, 7.893, 20.577], [7.218, 6.56, 24.395], [5.71, 4.065, 18.888], [7.134, 0.92, 21.866], [5.465, 1.413, 23.841], [0.143, 8.906, 20.941], [2.836, 9.512, 15.297], [10.162, 1.559, 17.85], [8.882, 4.086, 18.554], [7.196, 1.132, 14.772], [3.708, 0.078, 23.674], [7.209, 0.077, 23.686], [5.464, 7.814, 24.261], [9.709, 2.524, 15.21], [3.782, 3.523, 21.359], [7.533, 2.675, 12.274], [8.926, 1.354, 20.202], [3.72, 9.0, 24.977], [8.948, 6.765, 18.743], [8.968, 1.409, 23.857], [0.151, 0.22, 19.887], [7.959, 3.278, 14.131], [3.68, 0.251, 19.817], [3.728, 5.372, 22.657], [3.782, 8.939, 20.757], [1.967, 1.413, 23.839], [7.302, 6.103, 20.701], [1.956, 6.906, 22.46], [7.18, 5.359, 18.742], [3.713, 1.009, 21.871], [1.962, 1.386, 20.114], [7.275, 8.869, 20.876], [1.932, 2.417, 21.956], [5.478, 4.386, 23.154], [3.7, 5.104, 17.495], [0.207, 0.075, 23.684], [5.458, 6.906, 22.455], [3.717, 6.558, 24.398], [8.867, 5.025, 14.072], [0.213, 8.995, 24.986], [5.431, 1.369, 20.063], [7.188, 0.225, 19.814], [7.207, 8.998, 24.986], [7.651, 3.161, 16.418], [1.977, 4.383, 23.156], [0.218, 6.554, 24.404], [7.227, 3.444, 21.588], [7.233, 5.37, 22.657], [0.175, 3.486, 21.515], [4.975, 7.731, 15.224], [5.72, 6.935, 18.878], [5.466, 9.478, 23.125], [9.478, 8.124, 17.292], [5.515, 10.127, 16.342], [0.2, 5.042, 19.049], [8.993, 7.791, 20.565], [5.51, 2.395, 22.003], [1.964, 7.809, 24.266], [0.609, 9.316, 16.835], [0.109, 6.154, 20.733], [0.248, 0.974, 21.876], [8.97, 6.902, 22.459], [8.961, 9.473, 23.14], [5.773, 8.092, 17.168], [2.219, 8.43, 12.719], [3.625, 8.076, 14.016], [6.994, 9.316, 13.22], [2.447, 7.044, 14.818], [2.433, 9.561, 17.067], [5.62, 9.469, 18.982], [1.138, 6.605, 18.236], [3.254, 0.544, 17.69], [7.652, 8.548, 16.801], [3.776, 6.138, 20.628], [8.143, 7.673, 13.94], [1.879, 4.106, 19.403], [7.362, 0.952, 17.86], [6.367, 1.171, 16.385], [9.505, 2.918, 16.955], [1.957, 5.614, 16.32], [3.659, 4.662, 14.963], [0.364, 4.187, 16.987], [5.088, 2.417, 16.574], [6.335, 5.83, 10.964], [4.361, 2.088, 13.584], [4.63, 9.718, 13.558], [1.929, 7.7, 20.325], [4.47, 4.125, 13.06], [3.493, 8.177, 17.486], [6.5, 5.915, 16.856]]}, "structure_after_r2SCAN": {"cell_angstrom": [10.5, 10.5, 30.0], "elements": "Si O Si O O O O Si Si Si O Si Si O O O O O Si O O O Si Si O O Si O O Si Si O Si O O O O O Si O O Si O O O O O Si Si O O O O Si Si O O O O O O Si Si O O O O Si O Si O O O Hf Hf O Hf Hf O Hf Hf O O O O O O O O O Hf Hf Hf O O O O O O O Hf Hf Hf Hf O O O O Hf O O O Hf O O Hf O O O O O Hf O O O O O Hf O O O O Hf O Hf Hf Hf Hf O O O O O Hf O W Tb O W O O O O O O O O W W Tb O O O O O O Tb Tb O O", "tags": "11111001000011011001110101010110000100111000010100101100000111001011101122211121121121111122211112121112121211111212221211212212111211111211122111111111111111111111111111", "positions_angstrom": [[5.354, 7.12, 11.172], [1.634, 9.252, 18.879], [1.736, 4.126, 10.501], [6.038, 4.054, 14.219], [7.315, 0.783, 9.715], [4.228, 0.771, 5.961], [3.615, 0.023, 8.316], [10.314, 6.331, 10.089], [8.544, 1.323, 6.077], [1.654, 8.799, 6.581], [7.317, 7.693, 6.058], [6.32, 3.353, 6.113], [9.2, 6.411, 14.082], [7.578, 4.039, 9.402], [10.498, 6.438, 8.502], [4.401, 6.809, 12.514], [8.748, 6.264, 10.416], [3.289, 8.769, 6.412], [4.272, 9.977, 6.931], [2.82, 0.452, 12.107], [0.182, 1.198, 11.984], [0.029, 6.754, 13.15], [1.027, 1.058, 5.792], [6.135, 3.319, 9.075], [3.034, 5.487, 7.978], [5.674, 2.482, 10.368], [7.544, 6.204, 6.701], [0.568, 7.597, 10.705], [8.376, 9.32, 7.941], [6.806, 1.403, 11.161], [7.44, 5.625, 9.738], [3.107, 3.1, 7.087], [0.102, 6.146, 6.922], [7.594, 2.522, 5.528], [7.888, 10.376, 5.661], [6.238, 8.385, 11.398], [9.104, 5.886, 6.394], [1.35, 9.315, 8.123], [1.69, 1.35, 11.441], [9.701, 10.374, 9.942], [0.471, 5.03, 10.832], [2.081, 4.222, 7.622], [1.308, 1.248, 7.398], [0.946, 4.78, 6.615], [2.177, 1.953, 5.014], [2.038, 2.952, 11.588], [8.712, 1.345, 7.721], [4.305, 0.564, 12.741], [7.343, 9.203, 6.661], [6.665, 4.953, 6.12], [8.11, 0.243, 12.018], [1.139, 9.95, 5.534], [5.644, 0.462, 11.827], [3.961, 5.585, 9.29], [8.544, 0.18, 8.845], [5.803, 9.532, 7.053], [6.145, 2.661, 7.592], [0.892, 7.412, 6.273], [7.179, 6.339, 8.28], [9.816, 6.516, 15.618], [1.495, 3.613, 9.002], [9.634, 0.019, 11.567], [2.012, 0.276, 8.509], [4.918, 3.121, 5.276], [3.164, 4.929, 10.604], [10.025, 1.533, 5.432], [1.715, 0.938, 9.904], [0.614, 7.975, 12.277], [5.126, 4.572, 8.92], [3.613, 2.255, 5.787], [4.403, 7.046, 9.811], [10.12, 9.241, 12.423], [1.761, 9.078, 22.901], [8.767, 7.407, 24.031], [0.028, 4.97, 22.423], [8.926, 9.104, 18.819], [8.758, 2.055, 21.813], [5.002, 4.201, 16.015], [8.776, 3.981, 22.928], [3.582, 4.194, 19.175], [5.322, 7.541, 20.377], [7.017, 6.162, 24.159], [5.488, 3.756, 18.595], [6.936, 0.542, 21.637], [5.265, 1.015, 23.606], [-0.055, 8.533, 20.707], [2.704, 9.339, 15.128], [10.019, 1.238, 17.643], [8.683, 3.74, 18.349], [7.027, 0.888, 14.587], [3.508, -0.32, 23.438], [7.009, -0.321, 23.45], [5.264, 7.416, 24.025], [9.513, 2.216, 15.017], [3.575, 3.15, 21.116], [7.414, 2.581, 12.156], [8.743, 1.005, 19.986], [3.519, 8.602, 24.741], [8.744, 6.43, 18.509], [8.767, 1.011, 23.621], [-0.032, -0.125, 19.66], [7.817, 3.153, 13.997], [3.492, -0.084, 19.612], [3.528, 4.974, 22.421], [3.606, 8.582, 20.522], [1.766, 1.015, 23.603], [7.105, 5.716, 20.472], [1.756, 6.508, 22.224], [6.97, 5.029, 18.499], [3.515, 0.631, 21.651], [1.772, 1.071, 19.897], [7.095, 8.51, 20.663], [1.731, 2.036, 21.749], [5.278, 3.988, 22.918], [3.445, 4.844, 17.279], [0.006, -0.323, 23.448], [5.258, 6.507, 22.219], [3.517, 6.16, 24.162], [8.811, 4.839, 13.854], [0.013, 8.597, 24.75], [5.236, 1.038, 19.845], [7.009, -0.112, 19.585], [7.007, 8.6, 24.75], [7.465, 2.917, 16.212], [1.776, 3.985, 22.92], [0.018, 6.156, 24.168], [7.026, 3.059, 21.362], [7.032, 4.972, 22.421], [-0.018, 3.09, 21.323], [4.882, 7.556, 15.061], [5.575, 6.638, 18.666], [5.266, 9.08, 22.889], [9.344, 7.829, 17.101], [5.375, 9.894, 16.18], [-0.035, 4.777, 18.772], [8.797, 7.424, 20.353], [5.309, 2.014, 21.78], [1.763, 7.41, 24.03], [0.44, 9.051, 16.621], [-0.104, 5.782, 20.508], [0.055, 0.581, 21.65], [8.77, 6.504, 22.223], [8.761, 9.074, 22.904], [5.646, 7.833, 16.979], [2.15, 8.363, 12.596], [3.532, 7.944, 13.869], [6.94, 9.239, 13.233], [2.365, 6.881, 14.643], [2.261, 9.294, 16.881], [5.468, 9.155, 18.769], [0.881, 6.37, 17.986], [3.081, 0.266, 17.535], [7.523, 8.26, 16.577], [3.599, 5.762, 20.387], [8.057, 7.486, 13.796], [1.635, 3.853, 19.175], [7.195, 0.732, 17.672], [6.188, 0.952, 16.194], [9.318, 2.592, 16.765], [1.724, 5.367, 16.029], [3.476, 4.47, 14.714], [0.158, 3.871, 16.766], [4.882, 2.178, 16.332], [6.299, 5.789, 10.923], [4.334, 1.966, 13.473], [4.549, 9.602, 13.462], [1.747, 7.334, 20.07], [4.383, 3.98, 12.81], [3.322, 7.917, 17.302], [6.3, 5.639, 16.64]]}, "notes_on_the_results": {"known_limit": "Where our DFT code holds a lanthanide's 4f shell in the core, it uses pslibrary's PAW files with an added f projector. That projector was set by agreement with VASP, so a repeat in VASP isn't wholly independent. "}, "run_times": ["melt and quench of 2 cells with the learned potential PET-MAD, 64 runs (170 atoms): 2,822 to 5,839 s each on 4 vCPUs (AMD EPYC, Intel Xeon).", "r²SCAN relaxation in our DFT code, 128 runs (170 atoms): 163 to 1,241 s each on 16 vCPUs (AMD EPYC, Intel Xeon).", "HSE06 single point in our DFT code, 3 runs (170 atoms): 606 to 1,069 s each on 16 vCPUs (AMD EPYC, Intel Xeon)."]}